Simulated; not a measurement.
{"material": "amorphous As₃₉Ge₃₀Se₃₁", "family": "selector and phase-change alloys", "design": {"base": "Se", "second": "As", "second_percent": 39, "third": "Ge", "third_percent": 30, "fourth": null, "fourth_percent": 0}, "nominal_atomic_percent": {"As": 39.0, "Ge": 30.0, "Se": 31.0}, "method": "One cell of this glass, which learned potentials quenched from the melt and DFT then relaxed. One cell's values scatter about the glass's. The melts were cooled under a load, which was chosen to bring six trial glasses near their measured densities. So fast a quench leaves more disorder than a real glass has, and the composition may really crystallise or unmix. VASP then calculated the cells in r²SCAN+rVV10 at one k-point, without spin. A cell counts as relaxed if no force is over 0.15 eV/Å. A learned potential proposes how the ions follow a strain or a field, and directions in which it slides are pinned. That can leave one cell's modulus a fifth too high. The moduli are Voigt's averages, an upper bound. Neighbours are counted within 0.4 Å of the sum of their covalent radii but not across four-membered rings, and their means are over the atoms. The mean bond length averages each kind of bond's median. The formation energy is from the elements' crystals and molecules, whose runs had their own cutoff and k-meshes, with no correction. The electrons' responses are plain r²SCAN's. The spectrum is of independent electrons on a finer mesh, with the empty bands raised by HSE06's shift. Tauc's line is fitted where α is 100,000 to 400,000 per cm. The index is at 1550 nm, from that spectrum alone. The index leaves out the defects' absorption, below the Tauc gap or under 0.25 eV in r²SCAN. A nearly gapless cell's index can be a fifth from the others'.", "check_against_measurements": {"summary": "Against measurements on chalcogenide films and glasses, this method's mean error, and its root-mean-square error in a change, were: density 3% low and 4% (32 cases, and 1 with no value); Young's modulus 14% low and 20% (32 cases); index 7% high and 11% (18 cases); dielectric constant κ 4% high and 24% (8 cases, and 2 with no value); Tauc gap 22% low and 29% (27 cases). Over amorphous materials of all sorts, they were 1% high and 2% for 50 bond lengths, and 1% high and 13% for 53 coordination numbers. Between like materials the Tauc gap did no better than predicting no change. There were too few cases to judge dielectric constant κ. No formation energy or thermal conductivity was compared.", "properties": {"density": {"bar": "met", "least_change_taken_as_resolved": "10%"}, "Young's modulus": {"bar": "missed, with an error in a change of 20%, against a bar of 13% and 44% for predicting no change", "least_change_taken_as_resolved": "22%"}, "refractive index": {"bar": "missed, with an error in a change of 11%, against a bar of 3.5% and 22% for predicting no change", "least_change_taken_as_resolved": "13%"}, "mean bond length": {"bar": "missed, with an error in a change of 2.7% among films, against a bar of 2% and 22% for predicting no change", "least_change_taken_as_resolved": "4%"}, "mean coordination number": {"bar": "missed, with an error in a change of 13% (15% among films), against a bar of 10% and 69% for predicting no change", "least_change_taken_as_resolved": "17%"}}, "failed": {"Tauc gap, between like materials": "an error in a change of 29%, against a bar of 9% and 24% for predicting no change"}}, "atoms_in_the_cell": {"As": 38, "Ge": 29, "Se": 30}, "density_g_per_cm3": 4.775, "youngs_modulus_gpa": 29.777, "mean_coordination": 2.948, "mean_bond_length_angstrom": 2.449, "formation_energy_ev_per_atom": -0.027, "static_dielectric_constant": 15.126, "refractive_index": 3.632, "tauc_gap_ev": 0.896, "bulk_modulus_gpa": 25.814, "shear_modulus_gpa": 11.385, "electronic_dielectric_constant": 11.348, "hse06_gap_between_levels_at_gamma_ev": 0.679, "failures": [], "structure_from_the_learned_potential": {"cubic_cell_side_angstrom": 13.709, "positions_angstrom": {"As": [[5.709, 3.145, 10.756], [6.954, 7.158, 6.651], [12.517, 12.249, 6.51], [5.628, 1.486, 3.569], [5.363, 9.666, 8.631], [0.117, 11.814, 0.371], [10.259, 4.081, 0.858], [2.206, 3.213, 7.168], [4.647, 8.225, 2.139], [5.737, 3.403, 2.036], [9.426, 9.49, 6.311], [4.277, 12.892, 10.471], [13.256, 6.098, 0.196], [5.096, 0.699, 13.371], [11.693, 10.126, 5.581], [3.496, 6.872, 3.908], [12.781, 9.258, 11.146], [10.18, 1.421, 7.68], [11.266, 6.956, 3.646], [9.515, 1.854, 11.251], [10.788, 12.831, 8.248], [7.713, 12.54, 2.245], [12.124, 0.009, 4.527], [11.869, 6.999, 7.555], [10.585, 2.027, 2.196], [12.181, 9.992, 13.51], [5.071, 5.826, 7.495], [2.12, 1.96, 1.901], [8.761, 9.158, 1.849], [7.389, 11.02, 9.116], [6.64, 13.257, 9.788], [7.49, 6.23, 4.426], [2.075, 11.16, 12.656], [13.621, 7.261, 4.3], [3.217, 1.325, 3.98], [3.92, 2.781, 0.452], [13.422, 8.557, 6.42], [7.811, 3.559, 12.145]], "Ge": [[5.451, 0.54, 7.898], [7.789, 10.938, 0.426], [11.367, 3.135, 12.375], [5.155, 5.316, 5.02], [6.848, 8.327, 3.208], [3.815, 11.505, 8.479], [9.075, 6.678, 9.826], [0.144, 8.444, 0.669], [11.598, 9.931, 2.973], [5.438, 9.035, 6.28], [6.734, 7.756, 12.999], [12.528, 4.234, 5.8], [12.506, 13.394, 12.685], [9.951, 0.887, 5.35], [2.026, 4.897, 11.475], [10.481, 5.674, 5.717], [12.64, 3.415, 10.041], [12.092, 5.12, 2.21], [9.962, 13.633, 12.787], [6.5, 4.053, 8.53], [2.539, 13.505, 0.675], [10.141, 8.458, 8.434], [7.041, 2.186, 0.287], [5.479, 13.441, 1.887], [12.383, 2.494, 7.604], [8.821, 11.725, 7.222], [12.663, 5.859, 9.71], [0.652, 11.108, 10.65], [8.818, 0.7, 1.097]], "Se": [[1.604, 10.606, 8.514], [4.388, 5.19, 11.069], [8.979, 11.57, 12.173], [3.6, 1.161, 9.3], [5.097, 6.492, 0.499], [9.246, 2.792, 4.09], [2.183, 8.819, 13.205], [4.343, 12.721, 6.466], [2.965, 3.572, 4.842], [3.205, 8.529, 5.628], [1.709, 5.13, 0.162], [13.446, 13.307, 10.472], [5.874, 9.986, 13.075], [12.99, 1.785, 13.605], [8.89, 7.442, 0.234], [0.692, 1.283, 7.092], [6.455, 10.282, 4.556], [6.497, 2.36, 6.818], [8.102, 13.076, 5.406], [13.262, 3.512, 3.61], [8.891, 4.581, 8.672], [6.899, 7.161, 10.68], [1.2, 2.892, 10.54], [3.656, 11.997, 2.3], [11.382, 12.368, 2.685], [1.059, 6.788, 10.375], [0.796, 5.137, 6.973], [10.991, 10.161, 9.856], [10.882, 6.458, 11.346], [0.482, 9.293, 2.985]]}}, "structure_relaxed_by_dft": {"cubic_cell_side_angstrom": 13.656, "positions_angstrom": {"As": [[5.744, 3.106, 10.669], [7.069, 7.107, 6.636], [12.403, 12.259, 6.435], [5.559, 1.44, 3.578], [5.254, 9.533, 8.584], [0.1, 11.808, 0.41], [10.172, 4.122, 0.787], [2.109, 3.086, 7.28], [4.657, 8.107, 2.145], [5.733, 3.423, 2.135], [9.376, 9.439, 6.26], [4.282, 12.722, 10.462], [13.239, 6.063, 0.207], [4.975, 0.769, 13.282], [11.614, 10.114, 5.481], [3.744, 6.521, 3.824], [12.825, 9.196, 11.145], [10.009, 1.428, 7.673], [11.253, 6.947, 3.576], [9.439, 1.86, 11.18], [10.681, 12.798, 8.172], [7.592, 12.489, 2.181], [12.021, 0.045, 4.436], [11.77, 6.957, 7.459], [10.489, 2.06, 2.169], [12.149, 9.932, 13.498], [5.113, 5.782, 7.342], [2.109, 2.088, 2.012], [8.804, 9.253, 1.871], [7.327, 10.823, 9.038], [6.631, 13.073, 9.776], [7.669, 6.353, 4.354], [2.103, 11.173, 12.718], [13.624, 7.185, 4.284], [3.171, 1.289, 4.068], [3.9, 2.871, 0.544], [13.331, 8.544, 6.38], [7.803, 3.581, 12.101]], "Ge": [[5.453, 0.52, 7.908], [7.811, 10.918, 0.354], [11.283, 3.138, 12.304], [5.5, 4.935, 4.89], [6.875, 8.383, 3.201], [3.76, 11.421, 8.421], [9.062, 6.73, 9.829], [0.217, 8.402, 0.692], [11.555, 9.882, 2.835], [5.426, 8.858, 6.228], [6.776, 7.738, 12.984], [12.42, 4.236, 5.808], [12.438, 13.402, 12.655], [9.852, 0.937, 5.321], [2.043, 4.836, 11.422], [10.338, 5.698, 5.604], [12.564, 3.539, 10.011], [12.037, 5.064, 2.182], [9.911, 13.585, 12.725], [6.498, 4.097, 8.485], [2.411, 13.654, 0.663], [10.108, 8.48, 8.407], [6.937, 2.204, 0.28], [5.351, 13.397, 1.832], [12.215, 2.52, 7.644], [8.727, 11.649, 7.132], [12.652, 5.964, 9.645], [0.707, 11.086, 10.687], [8.725, 0.701, 1.067]], "Se": [[1.5, 10.625, 8.469], [4.397, 5.129, 11.025], [9.092, 11.446, 12.082], [3.621, 1.124, 9.386], [5.129, 6.428, 0.435], [9.114, 2.855, 4.054], [2.231, 8.774, 13.152], [4.269, 12.693, 6.445], [2.863, 3.473, 5.027], [3.254, 8.173, 5.514], [1.747, 5.094, 0.169], [13.297, 13.231, 10.439], [5.848, 9.94, 13.106], [12.941, 1.878, 13.556], [8.917, 7.44, 0.333], [0.494, 1.208, 7.12], [6.294, 10.302, 4.555], [6.511, 2.327, 6.82], [8.027, 13.024, 5.334], [13.18, 3.486, 3.609], [8.899, 4.637, 8.662], [6.874, 7.124, 10.662], [1.135, 2.845, 10.534], [3.455, 12.006, 2.182], [11.187, 12.327, 2.644], [1.172, 6.765, 10.304], [0.75, 5.082, 7.005], [11.248, 10.192, 9.634], [10.869, 6.493, 11.349], [0.621, 9.203, 2.991]]}}, "run_times": ["melt and quench on a learned NEP in LAMMPS, and an anneal on PET-MAD-S 1.6, 6 runs (97 to 103 atoms): 809 to 1,184 s each on 4 vCPUs (AMD EPYC, Intel Xeon).", "r²SCAN+rVV10 relaxation in VASP, 6 runs (97 to 103 atoms): 325 to 672 s each on 16 vCPUs (AMD EPYC, Intel Xeon).", "r²SCAN response to a field in VASP, 4 runs (97 to 103 atoms): 1,363 to 2,671 s each on 16 vCPUs (AMD EPYC, Intel Xeon).", "r²SCAN+rVV10 force constants in VASP, 3 runs (97 to 103 atoms): 540 to 749 s each on 16 vCPUs (AMD EPYC).", "r²SCAN+rVV10 elastic constants in VASP, 6 runs (97 to 103 atoms): 839 to 2,126 s each on 16 vCPUs (AMD EPYC, Intel Xeon).", "HSE06 levels in VASP, 4 runs (97 to 103 atoms): 218 to 288 s each on 16 vCPUs (AMD EPYC, Intel Xeon).", "r²SCAN optical spectrum in VASP, 4 runs (97 to 103 atoms): 335 to 767 s each on 16 vCPUs (AMD EPYC, Intel Xeon).", "r²SCAN+rVV10 force constants in VASP, with no result: 363 s on 16 vCPUs (AMD EPYC)."]}